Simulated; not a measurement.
{"formula": "CuZn", "space_group": "Pm-3m", "property": "relaxed structure and ground state", "method": {"name": "revPBE", "program": "dft", "in_general": "The crystal is relaxed with density functional theory in a plane-wave PAW code, using revPBE, a GGA functional, with spin. DFT starts from a learned potential's guess (PET-MAD or PET-OMat) where that lies near the starting structure, and from the starting structure too where the guess goes far. A few collinear magnetic orders are tried wherever a moment survives, and the relaxation keeps the starting symmetry unless such an order lowers it. All this is at 0 K, for perfectly ordered crystals, without zero-point energy, spin–orbit coupling, a Hubbard U or long-range dispersion forces."}, "values": {"volume_Å3_per_atom": 13.37, "density_g_per_cm3": 8.0, "formation_energy_eV_per_atom": -0.086, "band_gap_eV": 0.0, "magnetic_order": "none"}, "structure": {"cell": {"a": 2.991}, "sites": [["Cu", "1a", 0, 0, 0], ["Zn", "1b", 0.5, 0.5, 0.5]], "relaxed_in": "revPBE", "starting_structure": "a measured one from the Crystallography Open Database", "before_relaxation": {"space_group": "Pm-3m", "cell": {"a": 2.945}, "sites": [["Cu", "1a", 0, 0, 0], ["Zn", "1b", 0.5, 0.5, 0.5]]}}, "measured": ["Measured at an unlisted temperature: a = 2.945 Å (Wyckoff, Crystal Structures, volume 1, 1963; COD 9008814). The relaxed volume is 4.8% larger."], "notes_on_the_results": {"notes": ["Relaxed CuZn: space group Pm-3m, 2 atoms in the primitive cell, 13.37 Å³ per atom, 8.00 g/cm³", "Neighbours: Cu has 8 Zn at 2.59 Å and 6 Cu at 2.99 Å. Zn has 8 Cu at 2.59 Å and 6 Zn at 2.99 Å.", "Formation energy: −0.086 eV per atom, from fcc Cu (space group Fm-3m) and hcp Zn (space group P6_3/mmc).", "Magnetism: no moments. No lower state came from starting with parallel spins.", "Band gap (revPBE): none, so it is a metal. The density of states at the Fermi level, averaged over about 0.1 eV, is 0.25 per eV per atom."]}, "run_times": {"this_calculation": ["revPBE single point, 4 runs (2 atoms): from 1 s (2,048 k-points, light settings) to 4 s (2,048 k-points, spin-polarised, light settings) on 4 vCPUs, summing to 10 s.", "revPBE relaxation, 2 runs (2 atoms): 6 s (3,456 k-points, 7 steps) and 6 s (8,788 k-points, 4 steps) on 4 vCPUs (AMD EPYC).", "revPBE single point with band energies (2 atoms, 1,458 k-points, bands at 288 k-points): 2 s on 4 vCPUs (AMD EPYC).", "Together these used 96 vCPU-seconds."]}}